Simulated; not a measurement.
{"formula": "CsLaMgI6", "space_group": "P312", "property": "Bader charges", "method": {"name": "r²SCAN+rVV10, with Bader's analysis of the density", "program": "our DFT code", "known_error": "In our tests on over 100 crystals, our DFT code's and VASP's mean charges of an element differed by 0.01 e in the median, and by about 0.3 e at most, in perchlorates, where our DFT code's match a calculation with all the electrons."}, "notes": ["A Bader charge is not an oxidation state: in a salt it's usually smaller, and in an alloy it also counts how the atoms share the space.", "Our own script averages the atoms' charges, and gives any maximum of the density on a bond between two like atoms of a non-metal or metalloid to those atoms.", "The values leave out spin–orbit coupling.", "The remaining notes are on the crystal's structure and ground state.", "The gap of a halide in r²SCAN+rVV10 is typically 25 to 35% too narrow, by our tests.", "With spin–orbit coupling a gap in r²SCAN+rVV10 is usually too narrow, so it needn't be nearer the real one than the gap without."], "structure": {"cell": {"a": 7.886, "c": 8.25}, "sites": [["Cs", "1a", 0, 0, 0], ["La", "1d", "1/3", "2/3", 0.5], ["Mg", "1f", "2/3", "1/3", 0.5], ["I", "6l", 0.3814, 0.0222, 0.7132]], "relaxed_in": "r²SCAN+rVV10", "starting_structure": "a calculated one from the Alexandria database"}, "values": {"mean_charges_e": {"Cs": 0.84, "La": 1.9, "Mg": 1.68, "I": -0.74}, "mean_basin_volumes_Å3": {"Cs": 41.2, "La": 23.2, "Mg": 6.7, "I": 55.8}}, "ground_state": {"method": "r²SCAN+rVV10", "program": "our DFT code", "energy_above_hull_meV_per_atom": 77, "magnetic_order": "none"}, "notes_on_the_results": {"notes": ["The basins leave out 9% of the cell, where the density is under 0.001 electrons per bohr³."]}, "run_times": {"this_property": ["Our DFT code, r²SCAN+rVV10 single point with Bader charges (9 atoms, 5×5×5 k-mesh): 63 s on 4 vCPUs (Intel Xeon)."]}}